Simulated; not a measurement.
{"property": "capture of carriers at a defect's level", "host": "monoclinic ZrO₂", "formula": "ZrO2", "space_group": "P2_1/c", "defect": "S on a site of O", "symbol": "S_O", "level": "(+1/0)", "lies_on": "site 2 of O's 2 kinds (3 Zr at a mean 2.09 Å in the crystal)", "series": ["Capture at the levels of S_O in monoclinic ZrO₂", "Capture at the (+1/0) level of S_O in monoclinic ZrO₂, alone and with a neighbouring defect", "Capture at the (+1/0) level of defects on a site of O in monoclinic ZrO₂", "Capture at the (+1/0) level of S on an anion's site, in several hosts"], "method": "Every value is calculated by DFT, and not measured, in our plane-wave PAW DFT code. Each is under its method's name: the screened hybrid HSE06; DD-r²SCAN, which is r²SCAN with a share of 1/ε∞ = 0.206 of unscreened exact exchange; the middle-range hybrid HISS; or plain r²SCAN, whose gap is too narrow. The cell has 144 sites, on r²SCAN's lattice, with one mean-value k-point and smooth cutoffs centred on 510 eV (HSE06 and HISS) and 540 eV (DD-r²SCAN and r²SCAN). Each charge's start came from a search of many sites, shapes and spins in r²SCAN and HSE06. HSE06 relaxed those starts. To find two states that a downhill path joins, one charge's structure is then given the other charge and relaxed. Each method relaxed both states at those spins, and followed each along the line through the minima, with closed shells kept unpolarised. Lower electronic states were searched for at both minima's structures, and not at the other points. The points take a looser SCF tolerance than the default, which moved a test's energy by under 0.2 meV. Where the carrier leaves its orbital on the defect, the difference of the two curves is extended as a straight line. Levels have Kumagai and Oba's correction (Phys. Rev. B 89, 195205), and count from that method's own band edges. The ions beyond the cell are added, as a second vibration that a point charge displaces, to the relaxation energies, Huang–Rhys factors, light, barriers and cross-sections. Cross-sections follow Alkauskas, Yan and Van de Walle (Phys. Rev. B 90, 075202), on each method's anharmonic curves. All take HSE06's electron–phonon coupling with the bands within 26 meV of the edge, uncorrected for the cell's charge, and a point charge's Sommerfeld factor at HSE06's harmonic mean mass. That analysis is by our own code. There is no spin–orbit coupling, dispersion term, vibrational entropy or narrowing of the gap by vibrations.", "lab_check": {"result": "This kind missed most of the marks that were set before it was compared with measurements. Only its levels passed. The figures are HSE06's, mostly for Si, Ge and GaN, and no gate oxide or silicon nitride was checked.", "levels": "Passed in HSE06 and DD-r²SCAN, and missed in the other two. 55 of 57 were found, and missed by 0.13 eV on average (10% of the gap), and by up to 0.67. DD-r²SCAN's missed by 0.13, HISS's by 0.18 and r²SCAN's by 0.28. Differences within a host missed by 0.14 eV, which is 90% of their mean size, though those over 0.2 eV had the right sign in 93% of pairs. The only three in oxides (Ga₂O₃ and ZnO) were all about 0.4 eV too shallow (34 to 71% of their depth). HSE06's gaps of GaN and AlN are 8% too narrow, and the other hybrids' 5 to 16% too wide. Oxides' gaps may be further off.", "relaxation_energies": "Missed. 20 were too large by 0.17 eV on average (53% of the measured mean), as an offset and not a factor, and the other hybrids' were larger still. In GaN about 0.07 eV of that comes from how the measured ones are defined. Changes within a host were good to 28%, and those over 0.1 eV had the right sign in 96% of pairs. Ten phonon energies were 37% too low, largely as they leave out the ions beyond the cell.", "light": "Missed. All 16 energies were too low, by 0.45 eV on average (17%; DD-r²SCAN's missed by 12% and HISS's by 11%) and by up to 1.3 in ZnO, though changes over 0.2 eV within a host all had the right sign. Ten widths in GaN were within 11% on average, but their order was unreliable.", "cross_sections": "Missed badly. 30 of 44 got a value. The 16 that release under three times their relaxation energy were off by a median factor of 10, and by up to 10⁵. The other 14 were off by a median factor of about 6,000, and by up to 10¹⁰ or more, nearly all too low, as were all 7 at attractive centres.", "barriers": "Missed. The cross-sections' own had a value for only 11, which missed by 0.02 eV on average, or as much as their size. Of the 16 classical barriers on the curves, 8 were under 0.1 eV, and the rest were 0.12 to 2.3 eV. So a high barrier or a small cross-section here doesn't show that the real capture is slow."}, "known_error": "A random sample, of 69 levels of 25 defects, was repeated in HSE06 in a cell about twice as large, at one k-point. In gaps over 2 eV the levels moved by 0.3% of the gap on average, the relaxation energies by 1.5% of their mean and the barriers by 5% of theirs. In narrower gaps those were 1.3%, 7% and 27%, the last mostly in a few cases. Cross-sections typically moved under twofold, but at worst by over 10⁵ (in Ge). By the later, fuller set of those repeats, about one in nine distances between the minima, and one in seven Huang–Rhys factors, moved by 10% or more. Searching 26 crossings in all coordinates changed their barriers by about 20% of their mean, and lowered 5 by over 0.1 eV. In a small cell, VASP's HSE06 repeated 172 sums of the two relaxation energies to 0.3% of their mean in the wider gaps, and to 0.5% in the narrower. In one more it ended in another electronic state, and was 55% higher. A barrier that rests on an extended curve is rough. Searching 47 defects again, with three times the random moves, found a state that was over 0.1 eV lower at 5 of their 154 stable charges (3%), all in oxides.", "definitions": "Q is the mass-weighted distance along the straight line from the higher charge's minimum (x = 0) to the lower's (x = 1). A charge's relaxation energy is its energy at the other's structure above its own minimum. Its phonon energy is from the cell's curvature along Q about that minimum, and its Huang–Rhys factor counts the phonons in its relaxation. A barrier on the curves is the least classical energy at which the two states meet, with the carrier at its band's edge. Tunnelling or a crossing off the line can make a real activation energy far lower, and a repulsive centre's field adds to it. Marcus's is (released − λ)²/4λ, for the mean relaxation energy λ, where the two are within twofold. A capture is inverted if it releases more than the final charge's relaxation energy. Light's energies are vertical ones, between the level and that band's edge. They're given where they lie in the gap and both charges keep the carrier on the defect, and don't show that it glows. A width is at half height, for a Gaussian. It takes one vibration along the line for all those in the cell, and so is narrower than they would give wherever soft and stiff ones both take part. A cross-section is for direct capture by many phonons alone, into one final structure, and is the coefficient over √(3kT/m), with the density-of-states mass. It leaves out capture through excited or hydrogen-like states, other vibrations, Auger capture and light, so a real one can be far larger. The carrier is taken to be in its band, though many oxides trap holes by themselves. A host's atom between the sites, with an empty site beside it, has sometimes just swung aside by about 1 Å, with its bonds whole. A small v is a vacancy.", "notes_with_values_in_HSE06_unless_they_name_another_method": ["In this host HSE06 traps a hole with no defect, about 0.18 eV from its band's edge. So a defect binds one only by as much as its level is deeper than that."], "band_gap_eV": {"HSE06": 5.29, "DD-r²SCAN": 6.01, "HISS": 6.14, "r²SCAN": 4.15}, "level_above_valence_band_eV": {"HSE06": 1.61, "DD-r²SCAN": 1.94, "HISS": 2.08, "r²SCAN": 0.93}, "distance_between_the_minima_u½Å": {"HSE06": 2.83, "DD-r²SCAN": 2.8, "HISS": 2.88, "r²SCAN": 2.51}, "longest_move_of_an_atom_Å": {"HSE06": 0.37, "DD-r²SCAN": 0.36, "HISS": 0.38, "r²SCAN": 0.32}, "part_of_each_relaxation_energy_from_ions_beyond_the_cell_eV": 0.27, "states": [{"charge": 1, "net_spin_μB": 1, "structure_in_HSE06": "One S lies between the sites, with 7 O at 2.34 to 2.95 Å and 4 Zr at 2.45 to 2.94 Å. A 3-fold site of O is empty, 1.04 Å from the S.", "relaxation_energy_eV": {"HSE06": 1.04, "DD-r²SCAN": 1.05, "HISS": 1.13, "r²SCAN": 0.85}, "phonon_energy_meV": {"HSE06": 31, "DD-r²SCAN": 32, "HISS": 33, "r²SCAN": 30}, "Huang_Rhys_factor": {"HSE06": 28.0, "DD-r²SCAN": 28.0, "HISS": 29.0, "r²SCAN": 22.0}}, {"charge": 0, "net_spin_μB": 0, "structure_in_HSE06": "One S lies 0.71 Å from a 3-fold site of O, with 4 Zr at 2.39 to 3.06 Å and 8 O at 2.70 to 3.04 Å. Only an atom's twelve nearest neighbours are counted, and others may be as near as the last.", "relaxation_energy_eV": {"HSE06": 1.44, "DD-r²SCAN": 1.46, "HISS": 1.57, "r²SCAN": 1.18}, "phonon_energy_meV": {"HSE06": 36, "DD-r²SCAN": 37, "HISS": 38, "r²SCAN": 36}, "Huang_Rhys_factor": {"HSE06": 35.0, "DD-r²SCAN": 35.0, "HISS": 38.0, "r²SCAN": 29.0}}], "electron_capture": {"reaction": "S_O(+1) + e⁻ → S_O(0)", "centre": "attractive", "energy_released_eV": {"HSE06": 3.68, "DD-r²SCAN": 4.07, "HISS": 4.06, "r²SCAN": 3.22}, "barrier_rests_on_an_extended_curve_in": "DD-r²SCAN and HISS", "Marcus's_barrier_eV": {"HSE06": 1.2, "DD-r²SCAN": 1.57, "HISS": 1.36, "r²SCAN": 1.19}, "emitted_light_eV": {"HSE06": 2.24, "DD-r²SCAN": 2.61, "HISS": 2.49, "r²SCAN": 2.03}, "its_width_at_0_K_eV": {"HSE06": 0.61, "DD-r²SCAN": 0.63, "HISS": 0.65, "r²SCAN": 0.57}, "absorbed_light_that_frees_the_carrier_eV": {"HSE06": 4.72, "DD-r²SCAN": 5.12, "HISS": 5.19, "r²SCAN": 4.07}, "doubts_on_the_cross_section": "With the coupling at S_O(+1) instead, HSE06 gives under 1e-24 cm². An attractive centre often captures much faster through its hydrogen-like states.", "direct_multiphonon_cross_section_at_300_K_cm²": {"HSE06": 3.5e-21, "DD-r²SCAN": 1.9e-23, "HISS": 3.5e-22, "r²SCAN": 1.5e-20}, "its_range_among_the_hybrids_in_decades": 2.3, "in_HSE06": {"coupling_eV_per_u½Å": 0.04, "coupling_taken_at": "S_O(0)", "Sommerfeld_factor_at_300_K": 9.7, "coefficient_at_300_K_cm³_per_s": 2.3e-14, "cross_section_cm²": {"150 K": 1.3e-22, "450 K": 7.5e-20}, "its_activation_energy_near_300_K_eV": 0.18}}, "hole_capture": {"reaction": "S_O(0) + h⁺ → S_O(+1)", "centre": "neutral", "energy_released_eV": {"HSE06": 1.61, "DD-r²SCAN": 1.94, "HISS": 2.08, "r²SCAN": 0.93}, "barrier_rests_on_an_extended_curve_in": "HISS and r²SCAN", "barrier_on_the_curves_eV": {"r²SCAN": 0.0}, "Marcus's_barrier_eV": {"HSE06": 0.03, "DD-r²SCAN": 0.09, "HISS": 0.1, "r²SCAN": 0.0}, "emitted_light_eV": {"HSE06": 0.57, "DD-r²SCAN": 0.89, "HISS": 0.94, "r²SCAN": 0.08}, "its_width_at_0_K_eV": {"HSE06": 0.45, "DD-r²SCAN": 0.46, "HISS": 0.46}, "absorbed_light_that_frees_the_carrier_eV": {"HSE06": 3.05, "DD-r²SCAN": 3.4, "HISS": 3.64, "r²SCAN": 2.12}, "doubts_on_the_cross_section": "With the coupling at S_O(0) instead, HSE06 gives 4.8e-18 cm².", "direct_multiphonon_cross_section_at_300_K_cm²": {"HSE06": 4.4e-16, "DD-r²SCAN": 1.1e-17, "HISS": 6.4e-18, "r²SCAN": 7.2e-15}, "its_range_among_the_hybrids_in_decades": 1.8, "in_HSE06": {"coupling_eV_per_u½Å": 0.016, "coupling_taken_at": "S_O(+1)", "Sommerfeld_factor_at_300_K": 1.0, "coefficient_at_300_K_cm³_per_s": 2.8e-09, "cross_section_cm²": {"150 K": 4.3e-16, "450 K": 5.5e-16}, "its_activation_energy_near_300_K_eV": 0.01}}, "agreement_between_methods": {"the_level_lies": {"in the gap's lower half": "HSE06, DD-r²SCAN, HISS and r²SCAN"}, "the_lower_barrier_on_the_curves_is": {"the hole's": "HSE06, DD-r²SCAN, HISS and r²SCAN"}, "the_electron's_capture_is": {"inverted": "HSE06, DD-r²SCAN, HISS and r²SCAN"}, "the_hole's_capture_is": {"inverted": "HSE06, DD-r²SCAN, HISS and r²SCAN"}, "range_of_λ_among_the_hybrids_as_percent_of_its_mean": 9}, "atoms_in_HSE06": {"orbital_that_takes_the_carrier": "By Löwdin's projections at x = 0.5 and one k-point, which can make like atoms differ, it has 51% on S1 (mostly p) and 17% on O1 (mostly p), and 2% on the half of the atoms that is furthest from the defect.", "bonds_and_near_distances_that_change_most_Å_from_+1_to_0": ["S1–O1 2.34 → 2.77", "Zr1–S1 2.940 → 2.560", "Zr4–S1 2.772 → 3.061", "Zr6–O6 2.281 → 2.177", "O2–Zr3 2.267 → 2.366", "O2–Zr5 2.359 → 2.275", "Zr4–O1 2.109 → 2.040"], "columns": "atom | place at x = 0, in Å from the defect's middle | move to x = 1, in Å | moments at x = 0 and 1, in μB | Bader charges likewise", "nearest_atoms": ["S1 | 0.14 -0.21 -0.45 | -0.01 0.06 0.36 | 0.48 0.00 | -0.75 -1.14", "Zr1 | 0.65 -0.49 2.43 | -0.03 0.00 -0.03 | 0.04 0.00 | 2.69 2.66", "O1 | 0.38 1.24 -2.27 | 0.08 0.10 -0.13 | 0.27 0.00 | -1.21 -1.33", "Zr2 | -2.13 -0.98 0.14 | 0.03 -0.01 0.00 | 0.02 0.00 | 2.64 2.63", "Zr3 | 1.23 1.98 -0.32 | -0.02 -0.01 -0.04 | 0.03 0.00 | 2.64 2.63", "O2 | 2.08 0.74 1.38 | 0.12 -0.01 0.03 | 0.01 0.00 | -1.40 -1.39", "O3 | -1.12 -1.48 1.99 | -0.04 -0.04 0.07 | 0.02 0.00 | -1.35 -1.34", "O4 | -0.86 -2.61 -0.47 | -0.01 -0.01 -0.01 | 0.02 0.00 | -1.32 -1.33", "O5 | -0.55 1.05 3.00 | -0.01 -0.01 0.03 | 0.00 0.00 | -1.35 -1.34", "Zr4 | 1.48 -0.46 -2.86 | -0.03 0.06 0.02 | 0.00 0.00 | 2.72 2.72", "O6 | 1.70 -2.00 1.15 | 0.07 -0.08 0.05 | 0.04 0.00 | -1.38 -1.39", "Zr5 | 3.28 -0.86 0.14 | -0.03 0.01 0.03 | 0.00 0.00 | 2.73 2.74", "Zr6 | 2.87 -3.06 2.79 | 0.00 -0.01 0.00 | 0.00 0.00 | 2.73 2.73"]}, "curves_in_HSE06": {"columns": "x | Q in u½Å | the cell's energy in eV above its own minimum, of S_O(+1) | of S_O(0). Brackets mark a point that the curve leaves out, as one charge's electrons are changing their state there or before it, and a dash one that wasn't obtained.", "points": ["-1.47 | -4.18 | 2.564 | (6.341)", "-1.10 | -3.13 | 1.411 | (5.031)", "-0.75 | -2.14 | 0.624 | 3.585", "-0.40 | -1.13 | 0.164 | 2.288", "0.00 | 0.00 | 0.000 | 1.167", "0.25 | 0.71 | 0.056 | 0.660", "0.50 | 1.42 | 0.214 | 0.297", "0.75 | 2.13 | 0.458 | 0.076", "1.00 | 2.83 | 0.771 | 0.000", "1.34 | 3.80 | 1.301 | 0.154", "1.67 | 4.73 | (2.035) | 0.627", "1.97 | 5.59 | – | 1.436", "2.27 | 6.42 | – | 2.645"]}, "host_crystal": {"primitive_cell_Å": ["5.1534 0.0000 -0.0098", "0.0000 5.2249 0.0000", "-0.8617 0.0000 5.2606"], "supercell_matrix": [[-1, -2, -1], [1, -2, 1], [-2, 1, 1]], "nearest_image_Å": 12.5, "means_over_directions_in_r²SCAN": {"optical_permittivity": 4.86, "static_permittivity": 20.1, "mean_longitudinal_optical_phonon_meV": 87}, "masses_of_one_band_and_valley_in_HSE06": {"electron": {"density_of_states": 3.1, "harmonic_mean": 1.4}, "hole": {"density_of_states": 3.3, "harmonic_mean": 2.6}}}, "notes_on_the_results": {"notes_with_values_in_HSE06_unless_they_name_another_method": ["In S_O(+1), S has left its site.", "S_O(+1) is never the lowest charge (a negative U), by at least 0.56 eV: +2 and 0 are equal at 2.17 eV from the valence band's edge."]}, "run_times": ["HSE06 relaxation and search for lower electronic states in our DFT code (144 atoms): 23 s on one H100.", "HSE06 relaxation and search for lower electronic states in our DFT code, 2 runs (144 atoms): 22 to 24 s each on one H200.", "HSE06 in our DFT code: both charges' relaxations, the points of both curves, and the searches for lower electronic states (144 atoms): 159 s on one H200.", "HSE06 relaxation of the perfect supercell, and band edges in the primitive cell, in our DFT code (144 atoms): 16 s on one H200.", "HSE06 electron–phonon couplings with the band edges in our DFT code (144 atoms): 109 s on one H200.", "DD-r²SCAN in our DFT code: both charges' relaxations, the points of both curves, and the searches for lower electronic states (144 atoms): 226 s on one H200.", "DD-r²SCAN relaxation of the perfect supercell, and band edges in the primitive cell, in our DFT code (144 atoms): 24 s on one H200.", "HISS in our DFT code: both charges' relaxations, the points of both curves, and the searches for lower electronic states (144 atoms): 265 s on one H200.", "HISS relaxation of the perfect supercell, and band edges in the primitive cell, in our DFT code (144 atoms): 33 s on one H200.", "r²SCAN in our DFT code: both charges' relaxations, the points of both curves, and the searches for lower electronic states (144 atoms): 597 s on 32 vCPUs (Intel Xeon).", "r²SCAN relaxation of the perfect supercell, and band edges in the primitive cell, in our DFT code (144 atoms): 12 s on 32 vCPUs (AMD EPYC)."]}